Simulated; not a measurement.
{"formula": "NaFeF4", "space_group": "P2_1/c", "property": "Bader charges", "method": {"name": "r²SCAN+U (U = 2.5 eV on Fe), with Bader's analysis of the density", "program": "our DFT code", "known_error": "In our tests on over 100 crystals, our DFT code's and VASP's mean charges of an element differed by 0.01 e in the median, and by about 0.3 e at most, in perchlorates, where our DFT code's match a calculation with all the electrons."}, "notes": ["A Bader charge is not an oxidation state: in a salt it's usually smaller, and in an alloy it also counts how the atoms share the space.", "Our own script averages the atoms' charges, and gives any maximum of the density on a bond between two like atoms of a non-metal or metalloid to those atoms.", "The remaining notes are on the crystal's structure and ground state.", "In our tests on five chlorides and bromides, the gap in r²SCAN with a U was up to 1.5 eV too narrow. We have tested no fluoride, whose gap may be several eV too narrow.", "r²SCAN+U can choose the wrong magnetic order, or give one to a crystal that really has none."], "values": {"mean_charges_e": {"Na": 0.92, "Fe": 2.15, "F": -0.77}, "mean_basin_volumes_Å3": {"Na": 8.6, "Fe": 7.2, "F": 15.2}}, "structure": {"cell": {"a": 7.851, "b": 5.309, "c": 7.512, "beta": 101.17}, "sites": [["Na", "4e", 0.1368, 0.2181, 0.3887], ["Fe", "4e", 0.3276, 0.7411, 0.1993], ["F", "4e", 0.1263, 0.538, 0.1857], ["F", "4e", 0.1872, 0.0217, 0.124], ["F", "4e", 0.3323, 0.6408, 0.9494], ["F", "4e", 0.4595, 0.0625, 0.7949]], "relaxed_in": "r²SCAN+U (U = 2.5 eV on Fe)", "starting_structure": "a measured one from the Crystallography Open Database"}, "ground_state": {"method": "r²SCAN+U", "program": "our DFT code", "energy_above_hull_meV_per_atom": 0, "magnetic_order": "antiferromagnetic"}, "run_times": {"this_property": ["Our DFT code, r²SCAN+U single point with Bader charges (24 atoms, 120 k-points, spin-polarised): 64 s on 16 vCPUs (AMD EPYC)."]}}